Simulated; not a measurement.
{"formula": "CaHg4F10", "space_group": "I4/m", "property": "relaxed structure and formation energy", "method": {"name": "r²SCAN", "program": "our DFT code", "known_error": "On oxides and halides in our tests, it missed measured formation enthalpies by 0.07 eV per atom and volumes by 1% on average. Its competing phases and elements may have used any of our builds. Put on one zero, their energies agreed within 0.13 meV per atom in nine of ten, but about one magnetic run in fifty ended in another state."}, "notes": ["A learned potential took the relaxation's first steps, and DFT finished it. No distortion of lower symmetry was looked for, except any that an order of spins or orbitals brings, so the crystal may be unstable against one.", "The values with spin–orbit coupling rest on a further run, with no atom moved. All the others leave it out. In our tests on six compounds, our DFT code and VASP differed by 0.01 eV per atom on average in the coupling's effect on the formation energy.", "The hull is built from a list of measured and predicted phases of these elements, in the same method. Most of those were relaxed by a learned potential and then loosely by DFT, which in a few left the potential's cell as it was.", "A label such as F1 counts that element's sites, in the structure's order.", "The formation energy is relative to fcc Ca, solid Hg and F₂ molecules.", "Our list of phases has no other structure of this formula, so none was compared.", "The gap of a halide in r²SCAN is typically 25 to 35% too narrow, by our tests.", "With spin–orbit coupling a gap in r²SCAN is usually too narrow, so it needn't be nearer the real one than the gap without."], "structure": {"cell": {"a": 8.741, "c": 5.529}, "sites": [["Ca", "2a", 0, 0, 0], ["Hg", "8h", 0.2006, 0.3997, 0], ["F", "4d", 0, 0.5, 0.25], ["F", "16i", 0.0988, 0.197, 0.2464]], "relaxed_in": "r²SCAN", "before_relaxation": {"source": "a guess, made by putting other elements into another crystal's structure, and relaxing or resizing it with learned potentials", "space_group": "I4/m", "cell": {"a": 8.747, "c": 5.528}, "sites": [["Ca", "2a", 0, 0, 0], ["Hg", "8h", 0.2006, 0.3995, 0], ["F", "4d", 0, 0.5, 0.25], ["F", "16i", 0.099, 0.1978, 0.2473]]}}, "values": {"formation_energy_eV_per_atom": -2.14, "energy_above_hull_meV_per_atom": 0, "cohesive_energy_eV_per_atom": 2.99, "band_gap_eV": 2.14, "gap_is_direct": true, "least_direct_gap_eV": 2.14, "density_g_per_cm3": 8.12, "volume_Å3_per_atom": 14.08, "magnetic_order": "none", "formation_energy_with_spin_orbit_eV_per_atom": -2.121, "band_gap_with_spin_orbit_eV": 1.83, "least_direct_gap_with_spin_orbit_eV": 1.83, "dimensions_of_bonding": 3, "is_polar": false, "nearest_neighbours_Å": {"Ca–F": 2.36, "Hg–F": 2.4}, "neighbours": {"Ca": "8 F at 2.36 Å [CaF₈ cube]", "Hg": "8 F (4 at 2.40 and 4 at 2.41 Å) [HgF₈ cube]", "F1": "4 Hg at 2.40 Å", "F2": "1 Ca at 2.36 Å and 3 Hg (1 at 2.40 and 2 at 2.41 Å)"}, "shortest_distances_of_other_pairs_Å": {"Hg–Hg": 3.9, "Ca–Hg": 3.91}, "lowest_mixture_of_other_formulas": [{"formula": "HgF2", "space_group": "Fm-3m", "share_of_atoms": 0.8, "formation_energy_eV_per_atom": -1.614, "structure_is_from": "the Materials Project"}, {"formula": "CaF2", "space_group": "Fm-3m", "share_of_atoms": 0.2, "formation_energy_eV_per_atom": -4.245, "structure_is_from": "the Materials Project"}], "energy_above_that_mixture_meV_per_atom": 0}, "notes_on_the_results": {"notes": ["Through its 8 F, Ca shares edges with 12 Hg. Through its 8 F, Hg shares edges with 3 Ca and 9 Hg.", "The relaxed crystal is itself among the listed phases, one built by analogy with a form of Hg₄CdF₁₀.", "No moments survive from a start with parallel spins.", "The band gap is direct, at Γ."]}, "run_times": {"relaxation_and_ground_state": ["The learned potential PET-MAD, first guess at the structure, which DFT may not use (15 atoms): 13 s on 4 vCPUs (AMD EPYC).", "Our DFT code, r²SCAN single point, 2 runs (15 atoms): 7 s (45 k-points, spin-polarised) and 10 s (32 k-points) on 4 vCPUs.", "Our DFT code, r²SCAN relaxation (15 atoms, 45 k-points, 6 steps): 20 s on 4 vCPUs (Intel Xeon).", "Our DFT code, r²SCAN relaxation (15 atoms, 180 k-points, 2 steps): 5 s on 16 vCPUs (AMD EPYC).", "Our DFT code, r²SCAN single point with band energies, 2 runs (15 atoms, 45 k-points): 9 s (bands at 3 k-points) and 21 s (bands at 42 k-points) on 4 vCPUs (Intel Xeon).", "Our DFT code, r²SCAN+SOC single point with band energies, 2 runs (15 atoms, 32 k-points): 5 s (with a search for the band edges over many further k-points) and 12 s (bands at 8 k-points) on 16 vCPUs.", "Together these used 11 vCPU-minutes."]}}